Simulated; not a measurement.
{"formula": "SrIrZn2Ga", "space_group": "P4/mmm", "property": "plasma frequency and Fermi velocity", "method": {"name": "r²SCAN", "program": "The DFT code and BoltzTraP2 26.3.1", "known_error": "In our tests on 28 metals, its plasma frequencies missed the measured ones by 13% in the median and were mostly too high, most of all in the magnets Fe and FeSn, at 1.7 and 2.6 times the measured."}, "notes": ["BoltzTraP2 interpolated the bands from 16575 irreducible k-points. The sums over the Fermi surface are at 300 K, without spin–orbit coupling. The plasma frequency is Drude's, unscreened. All electrons are taken to have one mean free path λ, which isn't calculated. Correlations that make electrons heavier are left out."], "structure": {"cell": {"a": 4.843, "c": 4.729}, "sites": [["Sr", "1a", 0, 0, 0], ["Ir", "1d", 0.5, 0.5, 0.5], ["Zn", "2e", 0, 0.5, 0.5], ["Ga", "1c", 0.5, 0.5, 0]], "relaxed_in": "r²SCAN", "starting_structure": "a calculated one from the Alexandria database"}, "values": {"plasma_frequency_eV": 2.68, "rms_fermi_velocity_1e5_m_per_s": 3.92, "resistivity_times_mean_free_path_1e-16_ohm_m2": 33.6, "lowest_plasma_frequency_eV": 2.62, "highest_plasma_frequency_eV": 2.81, "resistivity_times_mean_free_path_along_best_axis_1e-16_ohm_m2": 31.4, "resistivity_times_mean_free_path_along_worst_axis_1e-16_ohm_m2": 34.9}, "ground_state": {"method": "r²SCAN", "program": "dft", "energy_above_hull_meV_per_atom": 19, "magnetic_order": "none"}, "notes_on_the_results": {"notes": ["The plasma frequency is 2.62 eV in the ab plane and 2.81 along c, with a root mean square of 2.68. On their own k-mesh, these sums have 0.40 states per eV and atom at the Fermi level.", "The resistivity times λ is 34.9 × 10⁻¹⁶ Ω m² in the ab plane and 31.4 along c, with a harmonic mean of 33.6."]}, "run_times": {"this_property": ["r²SCAN single point with band energies, 8 runs (5 atoms, 384 k-points): from 11 s (bands at 180 k-points) to 19 s (bands at 320 k-points) on 4 vCPUs (AMD EPYC), summing to 2.1 min.", "r²SCAN single point with band energies, 15 runs (5 atoms, 384 k-points): from 9 s (bands at 448 k-points) to 20 s (bands at 2,368 k-points) on 16 vCPUs (AMD EPYC), summing to 3.8 min.", "BoltzTraP2, band interpolation and Boltzmann transport, 5 runs (5 atoms, 2 bands): from 6 s (75 irreducible k-points) to 70 s (2,940 irreducible k-points) on 4 vCPUs (Intel Xeon), summing to 1.7 min.", "BoltzTraP2, band interpolation and Boltzmann transport, 2 runs (5 atoms, 2 bands): 5.4 min (8,000 irreducible k-points) and 24 min (16,575 irreducible k-points) on 32 vCPUs (AMD EPYC).", "Together these used 17 vCPU-hours."]}}